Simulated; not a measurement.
{"formula": "LaTiO3", "space_group": "Pm-3m", "property": "vacancy", "of": {"defect": "Ti vacancy", "charge": 0}, "method": {"name": "r²SCAN+U (U = 1.4 eV on Ti) supercell, relaxed in a fixed cell", "program": "dft"}, "notes": ["Those differ slightly, which adds to the error of any difference between the runs, and can by itself fail a check.", "The remaining notes are on the crystal's structure and ground state.", "A real form can lie above another if it is made at high pressure or temperature. DFT can also misrank two forms, as r²SCAN puts rutile above anatase, and hcp Co above bcc.", "r²SCAN+U can choose the wrong magnetic order, or give one to a crystal that really has none.", "A U can give moments to a compound with one d electron that really has none, as it does the metal SrVO₃, and VO₂, whose ions really pair."], "caution": "The crystal's structure or ground state is in some doubt; see the notes after the results.", "structure": {"cell": {"a": 3.946}, "sites": [["La", "1a", 0, 0, 0], ["Ti", "1b", 0.5, 0.5, 0.5], ["O", "3c", 0, 0.5, 0.5]], "relaxed_in": "r²SCAN+U (U = 1.4 eV on Ti)", "starting_structure": "a calculated one from the Materials Project"}, "values": {"formation_energy_with_its_atom_put_in_its_element_eV": null, "element_as": null, "change_of_net_moment_muB": null}, "ground_state": {"method": "r²SCAN+U", "program": "dft", "energy_above_hull_meV_per_atom": 107, "magnetic_order": "ferromagnetic", "kind_of_order_is_decided_in_this_method": false}, "notes_on_the_results": {"notes": ["Its energy isn't settled. Of the 15 atoms over 5.6 Å away, it moves 2 by more than the 0.5 Å that is allowed. The largest such move is O's 0.54 Å, so the supercell may be too small for it, or the crystal unstable. The crystal itself has a lower form, into which the defect lets it relax. With the atom put back, the supercell of 60 atoms relaxes to 71 meV per atom under the crystal, or 4.24 eV in all. There O has moved furthest, by 0.49 Å, and to within 0.1 Å the space group is Imma. The electrons or holes that it frees crowd the bands of so small a supercell, which can make its energy far too high. In a supercell of 60 atoms that repeats every 9.7 Å, the calculation gave 1.80 eV for the vacancy, against Ti's fitted energy. The vacancy is set against the supercell relaxed without it, which lies 4.24 eV under the undistorted crystal. The cell's net moment changed by −2.82 μB. A lone vacancy's energy in this crystal may be very different, so nothing here counts as a value. A learned potential (PET-OMat) finds the crystal itself ready to distort, as DFT does, so DFT started from the undistorted crystal. Other minima weren't looked for, and one may be lower.", "The remaining notes are on the crystal's structure and ground state.", "The crystal lies 107 meV per atom above another structure of this formula, a measured one (COD 1532652) in space group Pnma.", "The magnetic order is undecided, since the lowest states are too close to rank with confidence.", "The crystal comes out as a metal with its U, which suits insulators: a U favours moments, and an order of charges or orbitals that would open a gap can be missed."]}, "run_times": {"this_property": ["The learned potential PET-OMat, relaxations of a supercell with a vacancy (59 atoms, 1 defect position): 31 s on 16 vCPUs (AMD EPYC).", "r²SCAN+U relaxation in a fixed cell (59 atoms, 3×3×3 k-mesh, spin-polarised, 17 steps): 10 min on 16 vCPUs (AMD EPYC).", "r²SCAN+U single point, 2 runs (5 atoms, spin-polarised): 14 s (324 k-points) and 66 s (2,592 k-points) on 4 vCPUs (AMD EPYC).", "r²SCAN+U single point, 2 runs (6×6×6 k-mesh, spin-polarised): 13 min (59 atoms) and 47 min (60 atoms) on 32 vCPUs (AMD EPYC).", "r²SCAN+U relaxation in a fixed cell (60 atoms, 3×3×3 k-mesh, spin-polarised, 10 steps): 21 min on 16 vCPUs (AMD EPYC).", "r²SCAN+U single point, with its SCF unconverged (60 atoms, 6×6×6 k-mesh, spin-polarised): 41 min on 32 vCPUs (AMD EPYC).", "r²SCAN+U single point, out of memory (60 atoms, 6×6×6 k-mesh, spin-polarised): 15 s on 32 vCPUs (AMD EPYC).", "Together these used 63 vCPU-hours.", "Its runs, timed or not, include those on the perfect crystal, but not any shared ones behind its element's energy."]}}